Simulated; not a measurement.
{"formula": "Np3O7F", "space_group": "Cmmm", "property": "magnetic ground state among collinear orders", "method": {"name": "r²SCAN+U (U = 1 eV on Np)", "program": "dft", "known_error": "Our tests don't give its error for the magnetic order of a compound of Np or Pu, and it can choose the wrong order, or give one to a crystal that really has none."}, "notes": ["The moments are spins alone, and a site's is that within a sphere whose radius is about 0.4 of its atom's shortest bond.", "A label such as Np1 counts that element's sites, in the structure's order.", "The values with spin–orbit coupling rest on a further run, with no atom moved and the spins started along c. All the others leave it out. A small change in an actinide's spin doesn't show that the coupling matters little.", "The moments on neptunium are the spins alone, without the orbital moment, which opposes the spin and is usually as large or larger. The real moments on neptunium, and their order, may be quite different, or they may vanish.", "With spin–orbit coupling a gap in r²SCAN+U is usually too narrow, so it needn't be nearer the real one than the gap without."], "caution": "Some of these results are doubtful; see the notes after them.", "structure": {"cell": {"a": 6.906, "b": 11.877, "c": 4.107}, "sites": [["Np", "2a", 0, 0, 0], ["Np", "4i", 0, 0.3048, 0], ["O", "2d", 0, 0, 0.5], ["O", "4j", 0, 0.3058, 0.5], ["O", "8p", 0.1902, 0.1465, 0], ["F", "2b", 0.5, 0, 0]], "relaxed_in": "r²SCAN+U (U = 1 eV on Np)", "starting_structure": "a calculated one from the Alexandria database"}, "values": {"magnetic_order": "antiferromagnetic", "kind_of_order_is_decided_in_this_method": true, "net_moment_μB_per_formula_unit": 0.0, "site_moments_μB": {"Np1": [1.79, -1.79], "Np2": [1.85, -1.85], "O3": [0.05, -0.05]}, "with_spin_orbit": {"sizes_of_spin_moments_μB": {"Np": 1.72}}, "without_it_on_the_same_k_points": {"sizes_of_spin_moments_μB": {"Np": 1.83}}, "list_of_orders": [{"order": "the ground state's order (spins opposed in none of the Np1–Np2 pairs at 3.62 Å, none of the Np2–Np2 pairs at 3.69 Å, all of the Np1–Np1 pairs at 4.11 Å, all of the Np2–Np2 pairs at 4.11 Å and none of the Np1–Np2 pairs at 4.16 Å)", "energy_meV_per_magnetic_atom": -25}, {"order": "spins opposed in none of the Np1–Np2 pairs at 3.62 Å, half of the Np2–Np2 pairs at 3.69 Å, all of the Np1–Np1 pairs at 4.11 Å, all of the Np2–Np2 pairs at 4.11 Å and half of the Np1–Np2 pairs at 4.16 Å", "energy_meV_per_magnetic_atom": -21}, {"order": "spins opposed in none of the Np1–Np2 pairs at 3.62 Å, all of the Np2–Np2 pairs at 3.69 Å, all of the Np1–Np1 pairs at 4.11 Å, all of the Np2–Np2 pairs at 4.11 Å and all of the Np1–Np2 pairs at 4.16 Å", "energy_meV_per_magnetic_atom": -16.3}, {"order": "parallel spins", "energy_meV_per_magnetic_atom": 0}]}, "ground_state": {"method": "r²SCAN+U", "program": "dft", "energy_above_hull_meV_per_atom": 58}, "notes_on_the_results": {"notes": ["By their coarse meshes of k-points, the list's energies can be several meV off.", "Spins are parallel out to 3.69 Å, and opposed in all of the Np1–Np1 pairs at 4.11 Å and in all of the Np2–Np2 pairs at 4.11 Å. The spins form alternating (001) layers, 4.1 Å apart. The pairs that O or F bridges at over 140° are Np–O–Np at 4.11 Å (179 to 180°), all opposed; Np–O–Np at 4.16 Å (142°), all parallel; and Np–F–Np at 4.64 Å (180°), all parallel.", "This is the lowest state found from 14 collinear starts. The list's distances and energies, per Np, are from rougher runs with fewer k-points, on the structure relaxed from parallel spins. With the two compared states relaxed and with the full k-points, this state lies 25 meV per Np below parallel spins. The list leaves out further states, from −12.5 up.", "An order of the f orbitals shifts atoms by up to 0.01 Å, which is averaged out in the structure that is given.", "The electrons with a U may settle in several states, and this is the lowest that a search found in this cell. The orbitals with a U have less symmetry than the starting structure, and the atoms were free to follow. A run that starts from free atoms' orbitals, with high parallel spins, ends instead in a metal. That lies 27 meV per atom above the lowest state that a search of the orbitals finds, with both on a starting guess that a learned potential had relaxed and DFT hadn't."]}}